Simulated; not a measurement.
{"formula": "C7H6BNO2", "space_group": "P2_1/c", "property": "orbital make-up of the electronic states", "method": {"name": "r²SCAN+rVV10, with Löwdin's projections of the states", "program": "our DFT code", "known_error": "In our tests on 61 crystals, our DFT code and VASP agreed within 0.05 eV on a centre and 1 point on a share nine times in ten, but another choice of orbitals often changes a share by 10 to 60% of itself, and typically moves a centre by 0.1 eV, or by 0.3 for an early metal's d and 0.7 for a metal's p."}, "notes": ["Our DFT code projects the states on free atoms' orbitals, made orthogonal by Löwdin's method, and our own script averages over energy, so counts and shares are approximate.", "A shell's centre is the mean energy of the middle 80% of its filled states, over all its element's atoms, and its marks are the means around their 10% and 90% points. Its count includes its share of the bonds, so a formally empty shell has one too.", "What a shell has below the lowest energy that is counted, as in the 2s bands of N, O and F, is left out, so its count can be short.", "Energies are from the valence-band top, and states are counted down to −12 eV. A shell may have gaps between its marks, so its centre is a mean and needn't be a level. Weight in a distant band can pull a mark far out, and the centre too.", "The shares of the highest filled and the lowest empty state are means over any states that are degenerate with them. Those within 0.3 eV can differ, since a flatter band nearby can outweigh that state.", "The rest of the states lies in shells that aren't named, such as most elements' outer s, or in no orbital, as between the atoms.", "The remaining notes are on the crystal's structure and ground state.", "In a crystal of molecules, the gap in r²SCAN+rVV10 was typically 35 to 45% narrower than by G₀W₀ in our tests."], "values": {"filled_shells": {"C 2p": {"electrons_per_atom": 2.8, "centre_eV": -4.22, "lower_mark_eV": -9.3, "upper_mark_eV": -0.7}, "H 1s": {"electrons_per_atom": 0.6, "centre_eV": -5.69, "lower_mark_eV": -9.3, "upper_mark_eV": -2.5}, "B 2p": {"electrons_per_atom": 1.3, "centre_eV": -4.69, "lower_mark_eV": -8.2, "upper_mark_eV": -2.1}, "O 2p": {"electrons_per_atom": 4.9, "centre_eV": -3.9, "lower_mark_eV": -8.1, "upper_mark_eV": -1.5}, "N 2p": {"electrons_per_atom": 3.6, "centre_eV": -3.33, "lower_mark_eV": -4.8, "upper_mark_eV": -1.6}}, "shares_within_0.3_eV_of_the_valence_band_top_percent": {"C 2p": 96, "O 2p": 2, "N 2p": 1}, "shares_within_0.3_eV_of_the_conduction_band_bottom_percent": {"C 2p": 78, "N 2p": 16, "B 2p": 1, "O 2p": 1, "H 1s": 1, "the rest": 4}, "shares_of_the_highest_filled_state_percent": {"C 2p": 96, "N 2p": 2, "O 2p": 1}, "shares_of_the_lowest_empty_state_percent": {"C 2p": 76, "N 2p": 13, "B 2p": 3, "O 2p": 2, "H 1s": 1, "the rest": 5}}, "structure": {"cell": {"a": 3.654, "b": 15.732, "c": 11.299, "beta": 91.46}, "sites": [["C", "4e", -0.0095, 0.2275, 0.1871], ["C", "4e", 0.0353, 0.5966, 0.8416], ["C", "4e", 0.1117, 0.1299, 0.7635], ["C", "4e", 0.1187, 0.2186, 0.7762], ["C", "4e", 0.1572, 0.7392, 0.9171], ["C", "4e", 0.171, 0.6508, 0.9308], ["C", "4e", 0.3202, 0.6152, 0.0367], ["H", "4e", 0.0062, 0.1592, 0.1981], ["H", "4e", 0.0508, 0.5286, 0.8555], ["H", "4e", 0.2329, 0.2456, 0.8573], ["H", "4e", 0.2615, 0.719, 0.4863], ["H", "4e", 0.4003, 0.5308, 0.2672], ["H", "4e", 0.4088, 0.0705, 0.037], ["B", "4e", 0.2724, 0.0722, 0.8657], ["O", "4e", 0.2964, 0.1066, 0.9753], ["O", "4e", 0.3915, 0.5096, 0.3484], ["N", "4e", 0.4387, 0.5856, 0.1233]], "relaxed_in": "r²SCAN+rVV10", "starting_structure": "a measured one from the Crystallography Open Database"}, "ground_state": {"method": "r²SCAN+rVV10", "program": "our DFT code", "energy_above_hull_meV_per_atom": 244, "magnetic_order": "none"}, "notes_on_the_results": {"notes": ["The remaining notes are on the crystal's structure and ground state.", "Its volume ends 8% smaller than in the measured structure from which it began. The calculation leaves out thermal and zero-point expansion."]}, "run_times": {"this_property": ["Our DFT code, r²SCAN+rVV10 single point with density of states (68 atoms, 63 k-points, 300-point k-mesh for the density of states): 3.8 min on 16 vCPUs (Intel Xeon)."]}}